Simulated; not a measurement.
{"material": "amorphous Si₅₉Ba₁₈P₁₆Ge₇ oxide", "family": "silicate glasses and oxynitrides", "design": {"base": "Si", "second": "Ba", "second_percent": 18, "third": "P", "third_percent": 16, "fourth": "Ge", "fourth_percent": 7, "nitrogen": 0}, "nominal_atomic_percent": {"Ba": 6.21, "Ge": 2.41, "O": 65.52, "P": 5.52, "Si": 20.34}, "method": "One cell of this glass, which learned potentials quenched from the melt and DFT then relaxed. One cell's values scatter about the glass's. Springs kept the hot anions from pairing. So fast a quench leaves more disorder than a real glass has, and the composition may really crystallise or unmix. VASP then calculated the cells in r²SCAN+rVV10 at one k-point, without spin. A cell counts as relaxed if no force is over 0.15 eV/Å. A learned potential proposes how the ions follow a strain or a field, and directions in which it slides are pinned. That can leave one cell's modulus a fifth too high. The moduli are Voigt's averages, an upper bound. Neighbours are counted within 1.32 times the cation's usual distance to its three nearest anions, and their means are over the cations. The mean bond length averages each kind of bond's median. The formation energy is from the elements' crystals and molecules, whose runs had their own cutoff and k-meshes, with no correction. The electrons' responses are plain r²SCAN's. The spectrum is of independent electrons on a finer mesh, with the empty bands raised by HSE06's shift. Tauc's line is fitted where α is 30,000 to 200,000 per cm, and no gap is given where it ends well below the cells' lowest transitions. The index is at 633 nm, from ε∞ in a finite field, with that spectrum's dispersion.", "check_against_measurements": {"summary": "Against measurements on dense films and bulk glasses of oxides and oxynitrides, this method's mean error, and its root-mean-square error in a change, were: density 1% low and 5% (45 cases); Young's modulus 18% low and 21% (29 cases); index 1% high and 3% (34 cases); dielectric constant κ 3% low and 37% (76 cases); Tauc gap 13% low and 23% (31 cases, and 1 with no value). Over amorphous materials of all sorts, they were 1% high and 2% for 50 bond lengths, and 1% high and 13% for 53 coordination numbers. No formation energy or thermal conductivity was compared.", "properties": {"density": {"bar": "met", "least_change_taken_as_resolved": "12%"}, "Young's modulus": {"bar": "missed, with an error in a change of 21% (23% among films), against a bar of 11% and 64% for predicting no change", "least_change_taken_as_resolved": "26%"}, "refractive index": {"bar": "missed, with an error in a change of 4.1% among films, against a bar of 3.5% and 19% for predicting no change", "least_change_taken_as_resolved": "7%"}, "dielectric constant κ": {"bar": "missed, with an error in a change of 37% (45% among films), against a bar of 15% and 90% for predicting no change", "least_change_taken_as_resolved": "45%"}, "Tauc gap": {"bar": "missed, with an error in a change of 23%, against a bar of 9% and 39% for predicting no change", "least_change_taken_as_resolved": "26%"}, "mean bond length": {"bar": "missed, with an error in a change of 2.7% among films, against a bar of 2% and 22% for predicting no change", "least_change_taken_as_resolved": "4%"}, "mean coordination number": {"bar": "missed, with an error in a change of 13% (15% among films), against a bar of 10% and 69% for predicting no change", "least_change_taken_as_resolved": "17%"}}}, "atoms_in_the_cell": {"Ba": 6, "Ge": 2, "O": 65, "P": 6, "Si": 20}, "density_g_per_cm3": 3.029, "youngs_modulus_gpa": 43.321, "mean_coordination": 4.618, "mean_bond_length_angstrom": 1.958, "formation_energy_ev_per_atom": -2.848, "static_dielectric_constant": 6.344, "refractive_index": 1.546, "tauc_gap_ev": 6.371, "bulk_modulus_gpa": 23.391, "shear_modulus_gpa": 18.182, "electronic_dielectric_constant": 2.358, "hse06_gap_between_levels_at_gamma_ev": 4.937, "failures": [], "structure_from_the_learned_potential": {"cubic_cell_side_angstrom": 11.465, "positions_angstrom": {"Ba": [[4.223, 0.301, 9.648], [1.28, 10.674, 1.979], [11.363, 2.802, 8.294], [1.081, 3.738, 3.376], [3.046, 7.297, 8.935], [8.836, 11.36, 9.192]], "Ge": [[7.977, 2.677, 6.363], [5.42, 4.102, 7.72]], "O": [[2.417, 2.674, 1.513], [1.963, 10.891, 10.775], [2.228, 2.114, 9.263], [6.262, 3.185, 3.499], [3.132, 3.878, 10.82], [9.226, 10.623, 2.763], [8.428, 8.954, 4.768], [7.068, 0.811, 2.79], [4.362, 1.785, 0.189], [2.77, 8.595, 2.312], [4.575, 5.348, 6.871], [10.13, 7.606, 9.136], [2.861, 7.816, 11.349], [11.367, 0.453, 6.343], [2.86, 7.039, 6.084], [4.912, 8.736, 0.97], [11.279, 3.735, 10.704], [8.981, 4.827, 0.413], [2.278, 4.635, 8.631], [7.815, 6.75, 10.176], [11.436, 0.11, 9.259], [10.799, 9.996, 4.672], [10.229, 8.129, 2.942], [0.347, 5.949, 2.479], [4.524, 4.052, 1.267], [7.206, 2.986, 0.902], [2.738, 4.607, 4.926], [1.359, 0.656, 4.236], [10.543, 9.515, 7.352], [8.19, 6.735, 7.614], [7.368, 5.977, 4.372], [5.257, 6.044, 10.885], [4.107, 6.533, 1.687], [1.653, 9.381, 6.083], [3.85, 10.363, 5.248], [6.661, 5.482, 1.554], [0.673, 7.416, 7.411], [5.218, 1.107, 4.414], [6.215, 7.652, 5.944], [5.027, 10.397, 2.998], [4.731, 6.261, 4.397], [6.475, 4.846, 8.906], [8.509, 0.666, 0.659], [2.333, 0.405, 6.615], [8.909, 2.636, 10.437], [4.348, 3.133, 8.723], [8.662, 4.246, 2.894], [8.899, 1.984, 7.584], [6.782, 1.104, 10.261], [5.859, 7.402, 8.626], [7.104, 9.975, 1.493], [3.594, 9.843, 7.895], [1.132, 2.521, 5.945], [8.747, 4.057, 5.608], [7.465, 9.261, 7.384], [9.51, 4.978, 9.263], [7.647, 1.597, 4.972], [0.559, 7.422, 4.71], [9.987, 5.93, 4.415], [6.231, 8.09, 3.248], [6.279, 3.003, 6.736], [0.768, 9.18, 9.359], [11.076, 10.262, 11.374], [6.435, 10.526, 5.303], [8.919, 11.014, 6.231]], "P": [[3.524, 7.93, 1.211], [3.575, 2.966, 0.629], [0.572, 10.584, 10.247], [1.242, 1.062, 5.674], [6.541, 1.81, 3.891], [2.89, 3.454, 9.308]], "Si": [[10.5, 10.59, 6.139], [1.432, 7.775, 5.968], [2.909, 10.31, 6.561], [5.837, 9.257, 2.202], [5.105, 10.947, 4.502], [6.351, 6.238, 9.72], [11.061, 6.8, 3.528], [5.152, 5.505, 0.987], [6.906, 7.713, 7.384], [6.145, 6.986, 4.443], [9.764, 4.052, 10.678], [8.001, 11.264, 1.909], [7.707, 1.894, 11.273], [11.249, 8.428, 8.318], [9.622, 9.374, 3.73], [3.67, 5.692, 5.499], [7.86, 4.36, 1.488], [8.979, 6.47, 9.045], [8.66, 5.032, 4.318], [7.763, 9.921, 5.902]]}}, "structure_relaxed_by_dft": {"cubic_cell_side_angstrom": 11.475, "positions_angstrom": {"Ba": [[4.285, 0.478, 9.364], [1.927, 11.045, 1.821], [11.316, 2.847, 8.274], [1.106, 3.748, 3.446], [3.067, 7.408, 8.974], [8.833, 11.379, 9.1]], "Ge": [[7.902, 2.684, 6.372], [5.414, 4.148, 7.791]], "O": [[2.475, 2.545, 1.641], [2.158, 10.988, 10.523], [2.209, 2.211, 9.1], [6.208, 3.165, 3.455], [2.93, 3.771, 10.927], [9.19, 10.595, 2.752], [8.44, 8.945, 4.753], [7.062, 0.793, 2.79], [4.256, 1.675, 0.136], [2.798, 8.558, 2.358], [4.583, 5.398, 6.936], [10.128, 7.672, 9.189], [2.807, 7.751, 11.408], [11.39, 0.427, 6.338], [2.849, 7.052, 6.108], [4.889, 8.653, 0.968], [11.309, 3.719, 10.73], [8.985, 4.799, 0.442], [2.27, 4.775, 8.756], [7.823, 6.786, 10.228], [11.401, 0.122, 9.349], [10.803, 9.98, 4.665], [10.206, 8.065, 2.956], [0.443, 5.957, 2.524], [4.532, 3.96, 1.182], [7.208, 2.946, 0.873], [2.74, 4.584, 5.039], [1.394, 0.67, 4.249], [10.541, 9.545, 7.368], [8.226, 6.781, 7.658], [7.401, 6.031, 4.293], [5.245, 6.014, 10.878], [4.074, 6.45, 1.689], [1.634, 9.383, 6.105], [3.825, 10.357, 5.199], [6.634, 5.431, 1.537], [0.666, 7.444, 7.466], [5.182, 1.087, 4.373], [6.245, 7.623, 5.96], [4.979, 10.411, 2.941], [4.738, 6.227, 4.439], [6.549, 4.899, 8.896], [8.468, 0.623, 0.624], [2.344, 0.393, 6.613], [8.938, 2.638, 10.437], [4.359, 3.308, 8.925], [8.618, 4.179, 2.909], [8.879, 1.986, 7.553], [6.799, 1.131, 10.188], [5.889, 7.446, 8.659], [7.062, 9.959, 1.484], [3.653, 9.851, 7.844], [1.113, 2.511, 5.967], [8.629, 4.094, 5.635], [7.458, 9.296, 7.36], [9.541, 5.024, 9.323], [7.578, 1.615, 4.973], [0.498, 7.399, 4.785], [10.028, 5.833, 4.389], [6.173, 8.111, 3.279], [6.204, 2.942, 6.854], [0.766, 9.233, 9.398], [11.464, 10.382, 0.098], [6.425, 10.513, 5.257], [8.921, 11.031, 6.192]], "P": [[3.489, 7.861, 1.244], [3.536, 2.871, 0.642], [0.696, 10.657, 10.27], [1.246, 1.058, 5.686], [6.502, 1.8, 3.861], [2.834, 3.542, 9.363]], "Si": [[10.505, 10.586, 6.119], [1.409, 7.772, 6.006], [2.911, 10.302, 6.532], [5.796, 9.233, 2.184], [5.09, 10.934, 4.463], [6.369, 6.266, 9.746], [11.087, 6.78, 3.541], [5.126, 5.446, 0.965], [6.928, 7.736, 7.399], [6.141, 6.984, 4.451], [9.792, 4.053, 10.713], [7.978, 11.244, 1.894], [7.724, 1.877, 11.24], [11.256, 8.479, 8.361], [9.647, 9.356, 3.702], [3.669, 5.703, 5.558], [7.84, 4.316, 1.49], [8.997, 6.515, 9.102], [8.645, 5.022, 4.304], [7.77, 9.928, 5.861]]}}, "run_times": ["melt and quench on the learned potential PET-MAD-S 1.6 (with VASP's single points, to correct its pressure), 6 runs (99 to 102 atoms): 7,297 to 10,544 s each on 4 vCPUs (AMD EPYC).", "r²SCAN+rVV10 relaxation in VASP, 6 runs (99 to 102 atoms): 798 to 2,152 s each on 16 vCPUs (AMD EPYC, Intel Xeon).", "r²SCAN response to a field in VASP, 4 runs (99 to 100 atoms): 989 to 2,511 s each on 16 vCPUs (AMD EPYC, Intel Xeon).", "r²SCAN+rVV10 force constants in VASP, 4 runs (99 to 100 atoms): 1,245 to 1,668 s each on 16 vCPUs (AMD EPYC, Intel Xeon).", "r²SCAN+rVV10 elastic constants in VASP, 4 runs (99 to 102 atoms): 2,203 to 3,481 s each on 16 vCPUs (AMD EPYC).", "HSE06 levels in VASP, 4 runs (99 to 100 atoms): 192 to 251 s each on 16 vCPUs (AMD EPYC).", "r²SCAN optical spectrum in VASP, 4 runs (99 to 100 atoms): 532 to 972 s each on 16 vCPUs (AMD EPYC, Intel Xeon).", "r²SCAN+rVV10 elastic constants in VASP, with no result, 2 runs: 2,038 to 2,642 s each on 16 vCPUs (AMD EPYC, Intel Xeon)."]}